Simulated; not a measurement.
{"what": "Modifying a surface, as before an etch: added H, on bare VN(100)", "coverage": "1 H atom in the cell, which is 1.5 per nm², or 1/8 for each (1×1) cell of the unreconstructed face", "series": "The coverage changes, through 1, 2, 4, 6, 8, 12 and 16 in the cell.", "method": "Plane-wave PAW DFT in our DFT code, with a smooth cutoff centred on 570 eV, a shifted 4×4 mesh, a dipole correction, and Gaussian smearing of 0.2 eV, extrapolated to zero. Slabs and gases were relaxed in r²SCAN+rVV10. RPBE and rev-vdW-DF2 are single points on the r²SCAN+rVV10 structures and lattice, and of those only rev-vdW-DF2 has dispersion. The cell keeps the untreated lattice, so a modified layer can be strained. Energies have no zero-point, thermal or spin–orbit terms, and none is a barrier. Each slab's energy had a search for lower electronic states, spin-polarised ones included. Each gas is the lowest of a few shapes, in each functional's own lowest spin, which needn't be the measured ground state.", "starting_surface": "V₃₂N₃₂, over 67.0 Å². The slab was cut from the bulk crystal, with 4 atomic layers. The lowest 2 are held at the bulk's places.", "search": "Basin hopping with short anneals, on the learned potentials PET-MAD-XS and PET-MAD-S (1.6), which have no spin, tried 4,640 structures, with the added atoms on the surface, in its bonds and beneath it. The lowest structures with other added elements were also tried here, first on a learned potential. The surface's own atoms could move, but none was added or lost. A structure didn't count if a molecule had come off (but for a hydride that hydrogen bonds hold), if two like added atoms had bonded, if one lay among the held atoms, or if it stood over 6 Å above the starting top. DFT calculated 3 of them and relaxed 2, with PET-MAD-S choosing the optimiser's steps. The lowest in this cell needn't be the real surface's form, nor one that it can reach.", "known_errors": "This surface's values haven't been checked against measurements. On elemental metals, r²SCAN+rVV10 overbound 14 measured adatoms by a mean 12% of their bonds (0.41 eV), and RPBE erred by 5%. Against nine measured enthalpies of reactions among main-group gases, the bare electronic energies were off by a mean 2% (0.16 eV) in r²SCAN+rVV10, 8% in RPBE, 5% in rev-vdW-DF2 and 2% in HSE06. Against four of tungsten's fluorides, which also lack spin–orbit coupling, r²SCAN+rVV10 overbound by a mean 7% (0.9 eV). Removal energies haven't been checked against measurements, and aren't etch rates. They can jump by several eV between coverages, with how well the hole heals. Of about 1,600 whose remaining atoms another calculation also reached, a fifth were over 10% lower with the rest in its lowest known form. RPBE's removal energies can be far below the others'. In one test each on Si, TiN and HfO₂, relaxing the slabs in RPBE at its own volume raised them by 1, 5 and 19% (up to 0.65 eV), which closed under a fifth of that difference. A second search, twice as hard and from another seed, ended over 0.05 eV a cell above or below the first in 3 of 78 plain overlayers, and in 33 of 76 rebuilt layers. Those 33 differed by a median 3% of the mean reaction energy (0.04 eV), and four by over 10%. On the same structures and one k-point, VASP differed from our DFT code by a mean 0.7% in both 173 reaction energies (0.01 eV) and 100 removal energies (0.03 eV). ", "doubts": ["Some of these results are doubtful; see the notes after them."], "lowest_structure_in_r²SCAN+rVV10": "The added atoms lie on the surface, and break none of its back bonds.", "reaction_energies_eV (negative is downhill)": [{"reaction": "1/2 H₂(g) → H(surface)", "mean_from_the_starting_surface": {"r²SCAN+rVV10": 0.19, "RPBE": 0.32, "rev-vdW-DF2": 0.19}, "methods_on_its_sign": "they agree"}, {"reaction": "H(g) → H(surface)", "mean_from_the_starting_surface": {"r²SCAN+rVV10": -2.15, "RPBE": -1.96, "rev-vdW-DF2": -2.24}, "methods_on_its_sign": "they agree"}], "taking_off_an_atom": {"about": "The energy to take one atom of the surface into the gas, alone or with ligands from within 5 Å. PET-MAD-S ranked up to 12 unlike atoms that have enough within that reach, mostly with only their own and the nearest others, and DFT relaxed what the easiest of those left behind. That had no further search, so each value is an upper bound on its reaction's energy in this cell. A lone atom was taken from a modified site. Bonds and moves are net changes, since a like atom can drop into the hole. Only these products were tried.", "from_the_starting_surface": [{"leaves_as": "V(g)", "its_unpaired_electrons_in_r²SCAN+rVV10": 5, "energy_eV": {"r²SCAN+rVV10": 7.63, "RPBE": 6.79, "rev-vdW-DF2": 8.02}, "methods_on_the_sign": "they agree", "bonds_cut": {"V–N": 5}, "atoms_tried": 1, "largest_move_of_the_rest_Å": 0.19, "doubts": ["Some of these results are doubtful; see the notes after them."], "with_the_rest_in_its_lowest_known_form": {"about": "Another calculation reached a lower structure of the remaining atoms, by taking VBr₄ off the surface with added Br (4 in the cell). Getting there from this one may take several hops, which weren't calculated, or only another order of the spins.", "energy_eV": {"r²SCAN+rVV10": 7.47, "RPBE": 6.84, "rev-vdW-DF2": 8.05}, "doubts": ["Some of these results are doubtful; see the notes after them."], "notes_on_the_results": {"doubts": ["It's magnetic in r²SCAN+rVV10 (34.9 μB over all atoms) but hardly or not at all in rev-vdW-DF2, so that may be r²SCAN's known excess of magnetism.", "In r²SCAN+rVV10 the program warned of: unconfirmed state.", "In RPBE the program warned of: unconfirmed state.", "In rev-vdW-DF2 the program warned of: unconfirmed state."]}}, "notes_on_the_results": {"doubts": ["It's magnetic in r²SCAN+rVV10 (34.2 μB over all atoms) but hardly or not at all in rev-vdW-DF2, so that may be r²SCAN's known excess of magnetism.", "In r²SCAN+rVV10 the program warned of: unconfirmed state.", "In RPBE the program warned of: unconfirmed state.", "In rev-vdW-DF2 the program warned of: unconfirmed state."]}}]}, "the_modified_layer": {"about": "All in r²SCAN+rVV10, as means over each group. For the surface's own atoms, two numbers are the values before and after the modification. Bonds are judged by distance. A back bond joins two of the starting surface's atoms, other than H and terminal groups, and counts as broken once it's 25% longer or another atom has gone into it. ICOHP (more negative for a stronger covalent bond, and not a bond energy) and the bond order ICOBI come from our DFT code's own, still provisional projection, and compare only between bonds of the same elements. Bader's charges are left out where their basins are in doubt. Löwdin's depend on the projection, and show only trends.", "added_atoms": [{"atoms": "1 H, bonded to 1 N", "height_over_those_Å": 1.02, "Bader_charge_e": 0.34, "Löwdin_charge_e": 0.29, "H–N": {"length_Å": 1.026, "ICOHP_eV": -9.08, "ICOBI": 0.86}}], "lowest_and_highest_added_atom_over_the_starting_top_Å": [1.17, 1.17], "mean_distance_to_the_nearest_like_added_atom_Å": {"H": 8.18}, "the_surface's_atoms": [{"atoms": "1 N, bonded to 1 H of the added atoms", "rise_Å": 0.15, "Bader_charge_e": [-1.64, -1.59], "change_of_Löwdin_charge_e": -0.09, "back_bonds_an_atom": {"before": 5.0, "kept": 5.0}, "kept_back_bonds": {"to": "V", "length_Å": [2.074, 2.234], "ICOHP_eV": [-3.29, -2.24], "ICOBI": [0.518, 0.329]}}], "broken_back_bonds_in_the_cell": 0, "the_cell's_net_and_summed_absolute_moments_μB": {"before": [5.45, 36.8], "after": [5.4, 36.7], "note": "19.3 of that last sum lies on the held atoms at the slab's back, and not in the modified layer."}}, "levels_eV": {"work_function_before_and_after": {"r²SCAN+rVV10": [3.64, 3.33], "RPBE": [3.5, 3.24], "rev-vdW-DF2": [4.04, 3.78]}, "its_change": {"r²SCAN+rVV10": -0.31, "RPBE": -0.26, "rev-vdW-DF2": -0.26}}, "other_structures": {"others_that_r²SCAN+rVV10_relaxed_to_within_0.01_to_0.2_eV_a_cell": 0, "some_with_other_sites_or_bonds (which needn't be the next lowest)": [{"r²SCAN+rVV10_energy_above_this_one_eV_a_cell": 0.23, "added_atoms": "1 H bonded to 1 N. Broken bonds of the surface's own: 1."}]}, "structure": {"about": "Relaxed in r²SCAN+rVV10, in Cartesian Å, and without its 32 deepest atoms.", "cell": [[8.183, 0.0, 0.0], [0.0, 8.183, 0.0], [0.0, 0.0, 26.0]], "added": ["H 0.07 6.14 9.52"], "others": ["N 8.18 6.14 8.49", "N 8.18 2.05 8.36", "N 6.13 4.09 8.35", "N 6.13 0.00 8.35", "N 2.03 8.17 8.35", "N 2.03 4.10 8.35", "N 4.10 2.05 8.35", "N 4.10 6.14 8.35", "V 2.08 2.05 8.17", "V 6.03 6.14 8.17", "V 4.09 4.08 8.13", "V 4.09 0.01 8.13", "V 8.15 0.13 8.13", "V 8.15 3.96 8.13", "V 2.17 6.14 8.09", "V 6.13 2.05 8.09", "N 2.04 6.14 6.21", "N 6.13 2.05 6.20", "V 4.11 6.14 6.20", "N 8.18 8.18 6.19", "N 8.18 4.09 6.19", "V 2.04 0.02 6.19", "V 2.04 4.08 6.19", "V 6.14 4.11 6.19", "V 6.14 8.16 6.19", "N 6.14 6.14 6.19", "V 0.01 2.04 6.19", "N 4.09 4.09 6.19", "N 4.09 8.18 6.19", "V 4.07 2.04 6.19", "N 2.04 2.05 6.18", "V 8.16 6.14 6.12"]}, "notes_on_the_results": {"doubts": ["It's magnetic in r²SCAN+rVV10 (36.7 μB over all atoms) but hardly or not at all in rev-vdW-DF2, so that may be r²SCAN's known excess of magnetism.", "In r²SCAN+rVV10 the program warned of: unconfirmed state.", "In RPBE the program warned of: unconfirmed state.", "In rev-vdW-DF2 the program warned of: unconfirmed state.", "Of the starting surface: It's magnetic in r²SCAN+rVV10 (36.8 μB over all atoms) but hardly or not at all in rev-vdW-DF2, so that may be r²SCAN's known excess of magnetism.", "Of the starting surface: In r²SCAN+rVV10 the program warned of: unconfirmed state.", "Of the starting surface: In RPBE the program warned of: unconfirmed state.", "Of the starting surface: In rev-vdW-DF2 the program warned of: unconfirmed state."]}, "run_times": ["r²SCAN+rVV10 relaxation of the starting surface in our DFT code, with other functionals' single points (64 atoms): 5,488 s on 16 vCPUs (AMD EPYC).", "r²SCAN+rVV10 relaxations of a gas in our DFT code, with other functionals' single points, 3 runs (1 to 2 atoms): 29 to 1,033 s each on 8 vCPUs (AMD EPYC).", "relaxations with the treatment undone, on the learned potential PET-MAD-S (1.6): 45 s on 32 vCPUs (AMD EPYC 9755).", "r²SCAN+rVV10 relaxations of the surfaces that products leave behind, in our DFT code, with other functionals' single points (63 atoms): 2,286 s on 32 vCPUs (AMD EPYC).", "basin hopping on the learned potentials PET-MAD-XS and PET-MAD-S (1.6), 2 runs (65 atoms): 701 to 778 s each on 16 vCPUs (AMD EPYC, Intel Xeon).", "r²SCAN+rVV10 relaxations of a coverage's candidates in our DFT code, with other functionals' single points (65 atoms): 3,007 s on 32 vCPUs (AMD EPYC).", "relaxations with a learned potential, and not DFT (65 atoms): 1 s on one shared H100.", "a look for atoms to remove, on the learned potential PET-MAD-S (1.6): 1 s on 32 vCPUs (AMD EPYC 9755)."]}